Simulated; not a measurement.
{"formula": "Sc2Fe3Si", "space_group": "R-3m", "property": "plasma frequency and Fermi velocity", "method": {"name": "r²SCAN", "program": "The DFT code and BoltzTraP2 26.3.1", "known_error": "In our tests on 28 metals, its plasma frequencies missed the measured ones by 13% in the median and were mostly too high, most of all in the magnets Fe and FeSn, at 1.7 and 2.6 times the measured."}, "notes": ["BoltzTraP2 interpolated the bands from 826 irreducible k-points. The sums over the Fermi surface are at 300 K, without spin–orbit coupling. The plasma frequency is Drude's, unscreened. All electrons are taken to have one mean free path λ, which isn't calculated. Correlations that make electrons heavier are left out.", "These are the figures of the magnetic order that is given, and can change much with that order.", "The remaining notes are on the crystal's structure and ground state.", "r²SCAN puts the magnetic metals Cr, Fe and Co too low in energy beside many of their compounds, so one that has been made can seem unstable, most of all where that element is among its competing phases.", "r²SCAN can give a metal moments that are too large, or that the real one lacks, and can choose the wrong order."], "caution": "The crystal's structure or ground state is in some doubt; see the notes after the results.", "values": {"plasma_frequency_eV": 2.27, "rms_fermi_velocity_1e5_m_per_s": 2.24, "resistivity_times_mean_free_path_1e-16_ohm_m2": 23.7, "lowest_plasma_frequency_eV": 2.27, "highest_plasma_frequency_eV": 2.28, "resistivity_times_mean_free_path_along_best_axis_1e-16_ohm_m2": 21.8, "resistivity_times_mean_free_path_along_worst_axis_1e-16_ohm_m2": 28.7}, "structure": {"cell": {"a": 4.986, "c": 12.122}, "sites": [["Sc", "6c", 0, 0, 0.3768], ["Fe", "9d", 0.5, 0, 0.5], ["Si", "3a", 0, 0, 0]], "relaxed_in": "r²SCAN", "starting_structure": "a calculated one from the Alexandria database"}, "ground_state": {"method": "r²SCAN", "program": "dft", "energy_above_hull_meV_per_atom": 21, "magnetic_order": "antiferromagnetic"}, "notes_on_the_results": {"notes": ["The plasma frequency is 2.27 eV in the ab plane and 2.28 along c, with a root mean square of 2.27. On their own k-mesh, these sums have 0.57 states per eV and atom at the Fermi level.", "The resistivity times λ is 21.8 × 10⁻¹⁶ Ω m² in the ab plane and 28.7 along c, with a harmonic mean of 23.7.", "The remaining notes are on the crystal's structure and ground state.", "The crystal lies 21 meV per atom above another structure of this formula, one from the Materials Project in space group P6_3/mmc."]}, "run_times": {"this_property": ["r²SCAN single point with band energies, 8 runs (12 atoms, 500 k-points, spin-polarised): from 33 s to 66 s (both of those: bands at 320 k-points) on 16 vCPUs (Intel Xeon), summing to 6.5 min.", "BoltzTraP2, band interpolation and Boltzmann transport, 4 runs (12 atoms, 14 bands): from 5 s (132 irreducible k-points) to 9 s (826 irreducible k-points) on 4 vCPUs (AMD EPYC), summing to 27 s.", "Together these used 1.8 vCPU-hours."]}}